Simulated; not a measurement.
{"formula": "La3IrGa", "space_group": "P-1", "property": "Bader charges", "method": {"name": "r²SCAN, with Bader's analysis of the density", "program": "our DFT code", "known_error": "In our tests on over 100 crystals, our DFT code's and VASP's mean charges of an element differed by 0.01 e in the median, and by about 0.3 e at most, in perchlorates, where our DFT code's match a calculation with all the electrons."}, "notes": ["Sites are numbered by element in the order of the structure's list, and are given only where an element's atoms differ by 0.05 e or more.", "A Bader charge is not an oxidation state: in a salt it's usually smaller, and in an alloy it also counts how the atoms share the space.", "Our own script averages the atoms' charges, and gives any maximum of the density on a bond between two like atoms of a non-metal or metalloid to those atoms.", "Electrons between the atoms, as in an electride, count as an atom's unless the density has a maximum there.", "The values leave out spin–orbit coupling."], "values": {"mean_charges_e": {"La": 1.12, "Ir": -1.9, "Ga": -1.45}, "charges_of_unlike_sites_e": {"La1": 1.19, "La2": 1.14, "La3": 1.03}, "mean_basin_volumes_Å3": {"La": 27.1, "Ir": 30.8, "Ga": 34.0}}, "structure": {"cell": {"a": 5.916, "b": 6.703, "c": 8.609, "alpha": 71.06, "beta": 79.71, "gamma": 64.93}, "sites": [["La", "2i", 0.0523, 0.1528, 0.1316], ["La", "2i", 0.3295, 0.213, 0.6516], ["La", "2i", 0.3804, 0.475, 0.2217], ["Ir", "2i", 0.4148, 0.851, 0.9617], ["Ga", "2i", 0.1335, 0.774, 0.5115]], "relaxed_in": "r²SCAN", "starting_structure": "a calculated one from the Alexandria database"}, "ground_state": {"method": "r²SCAN", "program": "our DFT code", "energy_above_hull_meV_per_atom": 59, "magnetic_order": "none"}, "run_times": {"this_property": ["Our DFT code, r²SCAN single point with Bader charges (10 atoms, 360 k-points): 39 s on 16 vCPUs (AMD EPYC)."]}}